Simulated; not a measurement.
{"formula": "YRhGa2", "space_group": "Cmcm", "property": "Bader charges", "method": {"name": "r²SCAN, with Bader's analysis of the density", "program": "our DFT code", "known_error": "In our tests on over 100 crystals, our DFT code's and VASP's mean charges of an element differed by 0.01 e in the median, and by about 0.3 e at most, in perchlorates, where our DFT code's match a calculation with all the electrons."}, "notes": ["A Bader charge is not an oxidation state: in a salt it's usually smaller, and in an alloy it also counts how the atoms share the space.", "Our own script averages the atoms' charges, and gives any maximum of the density on a bond between two like atoms of a non-metal or metalloid to those atoms.", "Electrons between the atoms, as in an electride, count as an atom's unless the density has a maximum there."], "values": {"mean_charges_e": {"Y": 1.69, "Rh": -1.3, "Ga": -0.2}, "mean_basin_volumes_Å3": {"Y": 15.2, "Rh": 21.8, "Ga": 17.7}}, "structure": {"cell": {"a": 4.31, "b": 10.047, "c": 6.677}, "sites": [["Y", "4c", 0, 0.0803, 0.25], ["Rh", "4c", 0, 0.7967, 0.25], ["Ga", "8f", 0, 0.3636, 0.0558]], "relaxed_in": "r²SCAN", "starting_structure": "a calculated one from the Alexandria database"}, "ground_state": {"method": "r²SCAN", "program": "our DFT code", "energy_above_hull_meV_per_atom": 22, "magnetic_order": "none"}, "run_times": {"this_property": ["Our DFT code, r²SCAN single point with Bader charges (8 atoms, 600 k-points): 35 s on 4 vCPUs (AMD EPYC)."]}}